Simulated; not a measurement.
{"formula": "BiSc2RuO8", "space_group": "Cmmm", "property": "a calculation that gave no result", "of": {"calculation": "the phonons' Boltzmann equation", "settings": {"functional": "r2SCAN", "temperature": 300, "grain": 100}}, "method": {"name": "the phonons' Boltzmann equation, for the crystal as relaxed in r²SCAN", "program": "dft"}, "notes": ["The remaining notes are on the crystal's structure and ground state.", "The magnetic orders were compared without spin–orbit coupling, which is strong on Ru, and can change which is lowest.", "r²SCAN can choose the wrong magnetic order, or give one to a crystal that really has none."], "caution": "Some of these results are doubtful; see the notes after them.", "structure": {"cell": {"a": 6.676, "b": 6.806, "c": 6.426}, "sites": [["Bi", "2a", 0, 0, 0], ["Sc", "4l", 0, 0.5, 0.2516], ["Ru", "2d", 0, 0, 0.5], ["O", "4g", 0.3123, 0, 0], ["O", "4h", 0.2811, 0, 0.5], ["O", "8n", 0, 0.1908, 0.2702]], "relaxed_in": "r²SCAN", "starting_structure": "a calculated one from the Alexandria database"}, "ground_state": {"method": "r²SCAN", "program": "dft", "energy_above_hull_meV_per_atom": 37, "magnetic_order": "antiferromagnetic"}, "notes_on_the_results": {"notes": ["Those differ slightly, which adds to the error of any difference between the runs, and can by itself fail a check.", "The conductivity isn't settled, since in 4 of the 29 pairs of displaced supercells the electrons settled with other magnetic moments than the crystal's at rest.", "The remaining notes are on the crystal's structure and ground state.", "Without a U, the gap in r²SCAN of a compound with moments on an open d shell can be several times too narrow."]}, "run_times": {"this_calculation": ["Drawing of randomly displaced supercells: 2 s on 4 vCPUs (AMD EPYC).", "r²SCAN single point, 14 runs (spin-polarised): from 9.1 min (96 atoms, 16 k-points) to 33 min (120 atoms, 16 k-points) on 16 vCPUs (AMD EPYC), summing to 4.9 h.", "r²SCAN single point (120 atoms, 50 k-points, spin-polarised): 28 min on 32 vCPUs (AMD EPYC).", "r²SCAN single point, 47 runs (spin-polarised): from 63 s (72 atoms, 18 k-points) to 11 min (120 atoms, 50 k-points) on 16 vCPUs, summing to 2.6 h.", "Together these used 136 vCPU-hours."]}}